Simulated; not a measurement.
{"formula": "Rb2TcI4Br2", "space_group": "I4/mmm", "property": "relaxed structure and formation energy", "method": {"name": "r²SCAN+rVV10", "program": "dft", "known_error": "On compounds with a large volume per atom in our tests, it missed measured formation enthalpies by 0.06 eV per atom and volumes by 1.7% on average. Its competing phases and elements may have used any of our builds. Put on one zero, their energies agreed within 0.13 meV per atom in nine of ten, but about one magnetic run in fifty ended in another state."}, "notes": ["The values with spin–orbit coupling rest on a further run, with no atom moved and the spins started along c. All the others leave it out.", "The hull is built from a list of measured and predicted phases of these elements, in the same method. Most of those were relaxed by a learned potential and then loosely by DFT, which in a few left the potential's cell as it was.", "In our tests the cohesive energies of 22 transition metals missed by 0.4 eV per atom on average, and a compound carries its elements' errors in proportion.", "The density takes Tc's mass number as 98.", "The formation energy is relative to bcc Rb, hcp Tc, solid I₂ and solid Br₂.", "Our list of phases has no other structure of this formula, so none was compared.", "Technetium has no stable isotope, so this crystal is radioactive.", "Its gap is called direct or indirect in the zone of the magnetic cell, which is twice as large as the crystal's primitive cell and folds its bands.", "Without a U, the gap in r²SCAN+rVV10 of a compound with moments on an open d shell can be several times too narrow.", "With spin–orbit coupling a gap in r²SCAN+rVV10 is usually too narrow, so it needn't be nearer the real one than the gap without.", "r²SCAN+rVV10 can choose the wrong magnetic order, or give one to a crystal that really has none."], "structure": {"cell": {"a": 7.909, "c": 10.614}, "sites": [["Rb", "4d", 0, 0.5, 0.25], ["Tc", "2a", 0, 0, 0], ["I", "8h", 0.2452, 0.2452, 0], ["Br", "4e", 0, 0, 0.2367]], "relaxed_in": "r²SCAN+rVV10", "before_relaxation": {"source": "a calculated one, made by putting other elements into a structure from the Materials Project or the Crystallography Open Database and relaxing it with the learned potential PET-OMat", "space_group": "I4/mmm", "cell": {"a": 8.054, "c": 11.358}, "sites": [["Rb", "4d", 0, 0.5, 0.25], ["Tc", "2a", 0, 0, 0], ["I", "8h", 0.2415, 0.2415, 0], ["Br", "4e", 0, 0, 0.2225]]}}, "values": {"formation_energy_eV_per_atom": -1.052, "energy_above_hull_meV_per_atom": 7, "cohesive_energy_eV_per_atom": 2.95, "band_gap_eV": 1.15, "gap_is_direct": true, "least_direct_gap_eV": 1.15, "density_g_per_cm3": 4.68, "volume_Å3_per_atom": 36.89, "magnetic_order": "antiferromagnetic", "kind_of_order_is_decided_in_this_method": true, "net_moment_μB_per_formula_unit": 0.0, "formation_energy_with_spin_orbit_eV_per_atom": -1.043, "band_gap_with_spin_orbit_eV": 1.03, "dimensions_of_bonding": 3, "is_polar": false, "nearest_neighbours_Å": {"Tc–Br": 2.51, "Tc–I": 2.74, "Rb–I": 3.86}, "neighbours": {"Rb": "8 I at 3.86 Å and 4 Br at 3.96 Å [RbI₈Br₄ cuboctahedron]", "Tc": "2 Br at 2.51 Å and 4 I at 2.74 Å [TcBr₂I₄ octahedron]", "I": "1 Tc at 2.74 Å and 4 Rb at 3.86 Å", "Br": "1 Tc at 2.51 Å and 4 Rb at 3.96 Å"}, "lowest_mixture_of_other_formulas": [{"formula": "Rb2TcI6", "space_group": "Fm-3m", "share_of_atoms": 0.667, "formation_energy_eV_per_atom": -0.931, "structure_is_from": "the Materials Project"}, {"formula": "Rb2TcBr6", "space_group": "Fm-3m", "share_of_atoms": 0.333, "formation_energy_eV_per_atom": -1.314, "structure_is_by_analogy": true}], "energy_above_that_mixture_meV_per_atom": 7}, "notes_on_the_results": {"notes": ["DFT reaches this structure both by itself and after a learned potential has taken the relaxation's first steps. No distortion of lower symmetry was looked for, except any that an order of spins or orbitals brings, so the crystal may be unstable against one."]}, "run_times": {"relaxation_and_ground_state": ["The learned potential PET-MAD, first guess at the structure, which DFT may not use (9 atoms): 18 s on 4 vCPUs (AMD EPYC).", "r²SCAN+rVV10 single point, 10 runs: from 5 s (9 atoms, 3×3×3 k-mesh, spin-polarised) to 45 s (18 atoms, 32 k-points, spin-polarised, light settings) on 4 vCPUs, summing to 2.9 min.", "r²SCAN+rVV10 relaxation, 6 runs (9 atoms, spin-polarised): from 10 s (3×3×3 k-mesh, 5 steps) to 33 s (5×5×5 k-mesh, 2 steps) on 4 vCPUs, summing to 1.8 min.", "r²SCAN+rVV10 relaxation (18 atoms, 64 k-points, spin-polarised, 4 steps): 17 s on 16 vCPUs (AMD EPYC).", "r²SCAN+rVV10 single point with band energies (18 atoms, 64 k-points, bands at 40 k-points, spin-polarised): 72 s on 4 vCPUs (AMD EPYC 9R45).", "r²SCAN+rVV10 single point with band energies, 2 runs (18 atoms, spin-polarised): 9 s (8 k-points, bands at 10 k-points) and 32 s (64 k-points, bands at 16 k-points) on 16 vCPUs (AMD EPYC).", "r²SCAN+rVV10+SOC single point with band energies (18 atoms, 8 k-points, bands at 10 k-points): 9.8 min on 4 vCPUs (Intel Xeon 6975P-C).", "r²SCAN+rVV10+SOC single point with band energies (18 atoms, 8 k-points, with a search for the band edges over many further k-points): 22 min on 16 vCPUs (AMD EPYC).", "Together these used 7.2 vCPU-hours."]}}